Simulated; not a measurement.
{"formula": "K2AuPuO6", "space_group": "I4/mmm", "property": "magnetic ground state among collinear orders", "method": {"name": "r²SCAN", "program": "dft", "known_error": "On compounds of Ce, Yb and the actinides in our tests, it told rightly whether a magnet has a net moment or is an antiferromagnet in 29 of 41, and gave moments to 30 of 43 that have no magnetic order."}, "notes": ["The moments are spins alone, and a site's is that within a sphere whose radius is about 0.4 of its atom's shortest bond.", "A label such as O1 counts that element's sites, in the structure's order.", "The values with spin–orbit coupling rest on a further run, with no atom moved and the spins started along c. All the others leave it out. A small change in an actinide's spin doesn't show that the coupling matters little.", "A partly filled 5f shell has several states in r²SCAN, and a calculation can end in one that is up to 0.1 eV per atom above the lowest, with another gap and another ranking of the magnetic orders.", "The moments on plutonium are the spins alone, without the orbital moment, which opposes the spin and is usually as large or larger. The real moments on plutonium, and their order, may be quite different, or they may vanish.", "r²SCAN puts the filled 5f levels of plutonium too high and the empty ones too low, so the real gap may be much wider than r²SCAN's, as it was by 1.5 to 2 eV in our tests of three dioxides.", "With spin–orbit coupling a gap in r²SCAN is usually too narrow, so it needn't be nearer the real one than the gap without."], "caution": "Some of these results are doubtful; see the notes after them.", "structure": {"cell": {"a": 5.725, "c": 9.447}, "sites": [["K", "4d", 0, 0.5, 0.25], ["Au", "2a", 0, 0, 0], ["Pu", "2b", 0, 0, 0.5], ["O", "4e", 0, 0, 0.3061], ["O", "8h", 0.2431, 0.2431, 0]], "relaxed_in": "r²SCAN", "starting_structure": "a calculated one from the Alexandria database"}, "values": {"magnetic_order": "antiferromagnetic", "kind_of_order_is_decided_in_this_method": true, "net_moment_μB_per_formula_unit": 0.0, "site_moments_μB": {"Pu": [0.99, -0.99], "O1": [0.05, -0.05]}, "with_spin_orbit": {"sizes_of_spin_moments_μB": {"Pu": 0.92}}, "without_it_on_the_same_k_points": {"sizes_of_spin_moments_μB": {"Pu": 0.99}}, "list_of_orders": [{"order": "the ground state's order (spins opposed in half of the Pu–Pu pairs at 5.72 Å and half at 6.22 Å)", "energy_meV_per_magnetic_atom": -2.9}, {"order": "spins opposed in all of the Pu–Pu pairs at 5.72 Å and half at 6.22 Å", "energy_meV_per_magnetic_atom": -0.6}, {"order": "spins opposed in none of the Pu–Pu pairs at 5.72 Å and all at 6.22 Å", "energy_meV_per_magnetic_atom": -0.5}, {"order": "parallel spins", "energy_meV_per_magnetic_atom": 0}]}, "ground_state": {"method": "r²SCAN", "program": "dft", "energy_above_hull_meV_per_atom": 41}, "notes_on_the_results": {"notes": ["By their coarse meshes of k-points, the list's energies can be several meV off.", "Spins are opposed in half of the Pu–Pu pairs at 5.72 Å and in half at 6.22 Å. The spins form alternating (101) layers, 4.9 Å apart.", "This is the lowest state found from five collinear starts. The list's distances and energies, per Pu, are from rougher runs with fewer k-points, on the structure relaxed from parallel spins. With the full k-points, and relaxed only where that promised a gain, this state lies 2.8 meV per Pu below parallel spins. Relaxing this order promised next to no gain, so its structure is the one to which the parallel start relaxed. The list leaves out the state without moments, which lies at +691."]}}